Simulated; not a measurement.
{"formula": "SrSiO3", "space_group": "P2_1/c", "property": "point defect", "of": {"defect": "Yb on Sr's site", "site": ["Sr", "4e", 0.2151, 0.0994, 0.1256]}, "method": {"name": "r²SCAN supercell at one k-point, searched from several starting structures in PBEsol, corrected for its size, and set against HSE06's band edges", "program": "VASP 6.6.1, with our DFT code for the band edges and the permittivity, and pydefect 0.10.1 for the correction", "known_error": "Levels of a 4f shell weren't checked against measurement, but in r²SCAN Eu's lay 1.1 and 2.9 eV nearer the valence band, in two crystals, than an empirical model of spectra puts them; formation energies were 0.5 eV off for Schottky and Frenkel pairs, nearly all in halides, and a like calculation of neutral oxygen vacancies was 0.8 eV off."}, "notes": ["An electron that might trap itself beside it wasn't sought. Only the nearest neighbours are listed, so longer bonds may be left out.", "The remaining notes are on the crystal's structure and ground state.", "The measured crystal that matches it was made under high pressure, and may be only metastable at normal pressure.", "A real form can lie above another if it is made at high pressure or temperature. DFT can also misrank two forms, as r²SCAN puts rutile above anatase, and hcp Co above bcc.", "The gap in r²SCAN is typically 20 to 30% too narrow, by our tests."], "caution": "Some of these results are doubtful; see the notes after them.", "values": {"stable_charges": null, "transition_levels": null, "formation_energy_with_fermi_level_at_valence_band_top_eV": null, "formation_energy_with_fermi_level_in_mid_gap_eV": null}, "structure": {"cell": {"a": 7.476, "b": 6.079, "c": 13.487, "beta": 117}, "sites": [["Sr", "4e", 0.2151, 0.0994, 0.1256], ["Sr", "4e", 0.2565, 0.5907, 0.3404], ["Si", "4e", 0.1586, 0.0881, 0.4081], ["Si", "4e", 0.4505, 0.6498, 0.1183], ["O", "4e", 0.0122, 0.6163, 0.8529], ["O", "4e", 0.0564, 0.176, 0.8997], ["O", "4e", 0.3072, 0.0898, 0.3441], ["O", "4e", 0.318, 0.0596, 0.5422], ["O", "4e", 0.3979, 0.629, 0.5471], ["O", "4e", 0.4333, 0.6737, 0.2312]], "relaxed_in": "r²SCAN", "starting_structure": "a measured one from the Crystallography Open Database"}, "ground_state": {"method": "r²SCAN", "program": "our DFT code", "energy_above_hull_meV_per_atom": 26, "magnetic_order": "none"}, "notes_on_the_results": {"notes": ["Charges from +2 to −2 were calculated, in a supercell of 80 atoms whose images lie 9.6 Å apart. There, at one mean-value k-point, away from Γ, VASP relaxed 18 defect structures with PBEsol, and then, with r²SCAN, the best at each charge that the defect held. A relaxation stops, often at its first step in the second functional, once it is predicted to gain under 4 meV more in the first or 8 meV in the second, and that gain is counted. One that runs out of steps may have up to 50 meV left. The size correction (after Kumagai and Oba) uses a static permittivity of 7.5 to 10.2 by axis. Of two sites it is on the one that is lowest at a charge of 0, by 0.03 eV in PBEsol. Its other charges were started only there, and on another site its levels may differ.", "The band edges are HSE06's, by our DFT code, 6.5 eV apart. Aligned by the mean electrostatic potential, HSE06's valence-band top lies 0.81 eV below r²SCAN's, and its conduction-band bottom 0.22 eV above r²SCAN's, whose gap is 5.48 eV with the supercell's settings. Unless it is said below, a deep level stays put while those edges move, so its depth changes by that edge's shift.", "The defect's levels aren't settled, since at a charge of +2 and +1 a run didn't finish or didn't settle.", "The study goes on without counting those runs of the defect, so none of the numbers below is settled. As the Fermi level rises through the gap, the defect's charge goes from +1 to 0. (+1/0) lies 3.52 eV above the valence-band top and 2.99 eV below the conduction-band bottom.", "At a charge of 0, it has 8 O at 2.38 to 3.11 Å, where Sr had 8 O at 2.50 to 3.05 Å. At a charge of +1, with one unpaired electron and 92% of the atoms' spin on one Yb, it has 8 O at 2.25 to 3.16 Å, where Sr had 8 O at 2.50 to 3.05 Å.", "Formation energy, not settled: 0.09 eV with the Fermi level in mid-gap (−3.16 eV at the valence-band top and 0.36 eV at the conduction-band bottom), under the conditions of growth that favour the defect most, with chemical potentials, counted from the elements at 0 K, of −2.46 eV for Yb and −2.63 eV for Sr, in equilibrium with elemental Si, solid SiO₂ from the Materials Project and solid Yb₃SiO₆ (structure by analogy). Where the energy is below zero, the defect would form until it had moved the Fermi level.", "At a charge of 0 the defect can capture a hole from the valence-band top, which frees 3.52 eV. Its luminescence isn't settled, since its levels aren't, so these numbers are only for information. The atoms then move, by 3.1 amu^½ Å in mass-weighted distance, and give 0.98 eV to phonons, so the emission peaks at 2.54 eV. Of that relaxation, 0.40 eV is the correction for the cell's size, mostly for the ions' polarisation beyond it. The motion and its forces are only those within the cell. By the forces that set off that motion, the phonons' mean energy is 57 meV, and so the Huang–Rhys factor is 17. That makes the band 0.56 eV wide at half its height in the cold, and 0.62 eV at 300 K. The two states' parabolas cross 1.7 eV up, which is the classical barrier to capture without light. Any error in HSE06's gap passes into these energies.", "At a charge of +2 and +1 at least one starting structure didn't settle, or rearranged the whole cell, and is left out. Where Yb has a partly filled d or f shell, its levels are less sure, since r²SCAN misplaces such a shell. Spin–orbit coupling is left out, though it is strong in the f shell of Yb.", "The remaining notes are on the crystal's structure and ground state.", "The crystal lies 26 meV per atom above another structure of this formula, a measured one (COD 2006166) in space group C2/c."]}, "run_times": {"this_property": ["Our DFT code, r²SCAN single point (40 atoms, 18 k-points): 12 s on 4 vCPUs (AMD EPYC 9R45).", "Our DFT code, HSE06 single point with band energies (40 atoms, 12 k-points, bands at 1 k-point): 93 s on 16 vCPUs (Intel Xeon).", "Our DFT code, r²SCAN single point with band energies (40 atoms, 36 k-points, bands at 4 k-points): 27 s on 4 vCPUs (Intel Xeon 6975P-C).", "Our DFT code, r²SCAN DFPT Γ-point phonons, permittivity and Born charges with their ground state (40 atoms, 18 k-points, further k-points of its own for the field's response): 2.2 min on 16 vCPUs (AMD EPYC).", "pydefect, finite-size charge corrections, 14 runs: 2 to 3 s each on 4 vCPUs, summing to 29 s.", "Its runs, timed or not, include those on the perfect crystal, and any on an element, but not those behind its hull of competing phases."]}}